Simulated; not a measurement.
{"formula": "Ag2ClF", "space_group": "Cmce", "property": "band gap", "method": {"name": "HSE06, without phonons or spin–orbit coupling, but for the values that name the coupling", "program": "dft", "known_error": "In our tests on 80 compounds of Cu or Ag, HSE06 missed the measured gap by 0.35 eV on average, and was usually too narrow."}, "notes": ["HSE06's band edges were sought on its k-mesh, at points where the ground state's bands lie at or near their edges, and where its own levels pointed to a narrower gap. So a place that symmetry doesn't fix is usually taken from those bands, and is only rough.", "Coordinates of k are in the reciprocal axes of the conventional cell."], "values": {"band_gap_eV": 2.26, "gap_type": "indirect", "valence_top_at": "near k = (0, 1, 0.25)", "conduction_bottom_at": "Γ", "least_direct_gap_eV": 2.3, "least_direct_gap_at": "Γ", "band_gap_with_spin_orbit_eV": 2.22}, "structure": {"cell": {"a": 5.943, "b": 15.231, "c": 7.033}, "sites": [["Ag", "8e", 0.25, 0.1884, 0.25], ["Ag", "8f", 0, 0.0501, 0.7287], ["Cl", "8f", 0, 0.179, 0.9237], ["F", "8f", 0, 0.0801, 0.3884]], "relaxed_in": "r²SCAN", "starting_structure": "a calculated one from the Alexandria database"}, "ground_state": {"method": "r²SCAN", "program": "dft", "energy_above_hull_meV_per_atom": 38, "band_gap_eV": 1.23, "magnetic_order": "none"}, "notes_on_the_results": {"notes": ["The gap with spin–orbit coupling is HSE06's, less the 0.04 eV that the coupling takes from the gap in r²SCAN on this structure."]}, "run_times": {"this_property": ["HSE06 single point with band energies (16 atoms, 48 k-points, bands at 3 k-points): 37 s on 16 vCPUs (Intel Xeon).", "r²SCAN+SOC single point with band energies (16 atoms, 36 k-points, with a search for the band edges over many further k-points): 20 s on 16 vCPUs (Intel Xeon).", "Together these used 15 vCPU-minutes.", "Of these, the runs added for a study of the band edges with spin–orbit coupling (methods run: r²SCAN+SOC) used 5.3 vCPU-minutes.", "A calculation may also rest on runs that weren't added for it."]}}